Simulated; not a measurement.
{"formula": "HoRh", "space_group": "Pm-3m", "property": "relaxed structure and ground state", "method": {"name": "OFR2", "program": "VASP 6.6.1", "in_general": "The crystal is relaxed with density functional theory in VASP, a plane-wave PAW code, using OFR2, a meta-GGA functional that takes the density's Laplacian in place of the orbitals' kinetic energy, with spin. DFT starts from a learned potential's guess (PET-MAD or PET-OMat) where that lies near the starting structure, and from the starting structure too where the guess goes far. A few collinear magnetic orders are tried wherever a moment survives, and the relaxation keeps the starting symmetry unless such an order lowers it. All this is at 0 K, for perfectly ordered crystals, without zero-point energy, spin–orbit coupling, a Hubbard U or long-range dispersion forces. VASP gives the energies, forces and stresses, and our own optimiser moves the atoms and the cell, with the stress corrected for the finite cutoff. In our tests 14 of 17 magnets with up to four atoms gave a result, for 4 to 38 core-hours each, and most larger ones hadn't after three hours on 16 CPUs. Its stress missed its energy's slope by enough to move the volumes of elemental H, Mn and Fe by 4 to 5%, and its forces on Zr were noisy by up to 0.08 eV/Å. Two elements that it doesn't take here converged in it to energies that seem too low by over 0.1 eV per atom, and a compound could do the same.", "caveats": ["Holding 4f in the core can leave false steps in formation energy against La and Lu, which keep it in the valence. We haven't measured them in OFR2. A frozen 4f shell overstates the lanthanides' contraction. In our r²SCAN tests against measured cells, insulators' volumes were typically 2% too large with Pr or Nd and 1 to 2% too small with Dy to Tm, against 0.5% too large with Y, La or Lu.", "In our tests this functional took one or more elements, which it isn't run on, to energies that seem too low by over 0.1 eV per atom. A compound could do the same.", "Our PAW files hold the 4f electrons of Ho in the core, as those of a trivalent ion, so its 4f moments and levels are left out unless a method treats that shell by name."]}, "notes": ["Ho is calculated as trivalent, with its 4f electrons held in the core, so their moment and levels are left out.", "Holding 4f in the core can leave false steps in formation energy against La and Lu, which keep it in the valence. We haven't measured them in OFR2. A frozen 4f shell overstates the lanthanides' contraction. In our r²SCAN tests against measured cells, insulators' volumes were typically 2% too large with Pr or Nd and 1 to 2% too small with Dy to Tm, against 0.5% too large with Y, La or Lu."], "values": {"volume_Å3_per_atom": 19.05, "density_g_per_cm3": 11.68, "formation_energy_eV_per_atom": -0.889, "band_gap_eV": 0.0, "magnetic_order_without_4f_moments": "none"}, "structure": {"cell": {"a": 3.365}, "sites": [["Ho", "1a", 0, 0, 0], ["Rh", "1b", 0.5, 0.5, 0.5]], "relaxed_in": "OFR2", "starting_structure": "a measured one from the Crystallography Open Database", "before_relaxation": {"space_group": "Pm-3m", "cell": {"a": 3.377}, "sites": [["Ho", "1a", 0, 0, 0], ["Rh", "1b", 0.5, 0.5, 0.5]]}}, "measured": ["Measured at an unlisted temperature: a = 3.377 Å (Chamard-Bois et al., Solid State Communications 10, 685, 1972; COD 1523385). The relaxed volume is 1.1% smaller."], "notes_on_the_results": {"notes": ["Relaxed HoRh: space group Pm-3m, 2 atoms in the primitive cell, 19.05 Å³ per atom, 11.68 g/cm³", "Neighbours: Ho has 8 Rh at 2.91 Å and 6 Ho at 3.36 Å. Rh has 8 Ho at 2.91 Å and 6 Rh at 3.36 Å.", "Formation energy: −0.889 eV per atom, from hcp Ho (space group P6_3/mmc) and fcc Rh (space group Fm-3m).", "Magnetism: no moments. No lower state came from starting with parallel spins. The first, coarse run had moments, which died in the relaxation. Ho's 4f moment is left out, since its 4f electrons are held in the core.", "Band gap (OFR2): none, so it is a metal. The density of states at the Fermi level, averaged over about 0.1 eV, is 0.43 per eV per atom."]}, "run_times": {"this_calculation": ["VASP, OFR2 single point, 3 runs (2 atoms, light settings): from 37 s (11×11×11 k-mesh, spin-polarised) to 2.4 min (108 k-points, spin-polarised) on 4 vCPUs, summing to 3.6 min.", "The learned potential PET-OMat, finite-difference Hessian to precondition DFT's relaxation, 3 runs (2 atoms): 6 to 7 s each on 4 vCPUs (Intel Xeon), summing to 20 s.", "VASP, OFR2 relaxation, 3 runs (2 atoms): from 2.1 min (2,916 k-points, 3 steps) to 5.9 min (1,372 k-points, spin-polarised, 2 steps) on 4 vCPUs (AMD EPYC), summing to 11 min.", "VASP, OFR2 single point with band energies (2 atoms, 1,024 k-points, bands at 118 k-points): 50 s on 4 vCPUs (AMD EPYC).", "Together these used 65 vCPU-minutes."]}}